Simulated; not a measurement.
{"formula": "Lu5Si3B", "space_group": "P6_3/mcm", "property": "optical response and colour of a metal", "method": {"name": "r²SCAN", "program": "dft", "known_error": "In our tests on 21 metals, its reflectance near 633 nm missed the measured one by 4 percentage points in the median, but by 19 to 28 in copper, TiN and AuAl₂, and in an earlier test by 38 in VN."}, "notes": ["The spectrum is that of independent particles, without local fields or spin–orbit coupling. The free electrons' damping isn't calculated, but taken as 0.1 eV. The transitions between bands are smeared by 0.1 eV, and their lifetimes, which would smooth peaks and dips, are left out.", "A reflectance is a flat surface's at normal incidence, and the colour is that of its mirror reflection in daylight. They and ε are means over polarisations. The film is free-standing and has that mean ε, and the sunlight is AM1.5G. The sphere is far smaller than the wavelength, and a value for a range is a mean over photon energy.", "The lowest plasmon is taken as the first energy at which ε₁ rises through zero with an ε₂ under 2, or under 5 if that zero is sharp. The strongest peak of energy loss can lie far higher. Over 8 eV ε₁ often grazes zero, so the plasmon can be many eV wide, and another zero could have counted. Its energy hasn't been tested against measurement."], "values": {"unscreened_plasma_energy_of_free_electrons_eV": 2.56, "least_unscreened_plasma_energy_over_polarisations_eV": 2.0, "polarisation_of_plasmon_and_onset": "along c", "lowest_plasmon_eV": 15.75, "interband_onset_eV": null, "reflectance_percent": {"450 nm": 48, "550 nm": 48, "633 nm": 48, "650 nm": 48}, "permittivity_at_633_nm": {"ε1": 2.4, "ε2": 17}, "interband_ε2": {"0.5 eV": 52, "0.75 eV": 34, "1 eV": 24, "1.25 eV": 22, "1.5 eV": 20, "2 eV": 16, "3 eV": 12, "5 eV": 7.5}, "colour_CIELAB": {"L*": 75, "a*": -1, "b*": 1, "C*": 1}, "sunlight_absorbed_by_an_opaque_piece_percent": 47, "daylight_through_a_10_nm_film_percent": 28, "width_of_hyperbolic_range_eV": 0.0, "absorption_of_a_small_sphere_in_water_um2_per_um3": {"400 to 700 nm": 17, "700 to 1350 nm": 6.7}, "mean_interband_ε2_from_800_to_2500_nm": 28}, "structure": {"cell": {"a": 8.277, "c": 6.133}, "sites": [["Lu", "4d", "1/3", "2/3", 0], ["Lu", "6g", 0.2385, 0, 0.25], ["Si", "6g", 0.5999, 0, 0.25], ["B", "2b", 0, 0, 0]], "relaxed_in": "r²SCAN", "starting_structure": "a calculated one from the Materials Project"}, "ground_state": {"method": "r²SCAN", "program": "dft", "energy_above_hull_meV_per_atom": 157, "magnetic_order": "none"}, "notes_on_the_results": {"notes": ["The free electrons' plasma energy is 2.56 eV (2.0 across c and 3.4 along c). The plasmon is given for light polarised along c, where the crystal conducts best. That polarisation's ε₁ first rises through zero at 1.15 eV, but with an ε₂ of 15 that is too damped to count as a plasmon. The lowest zero that is sharp, or has little loss, is the plasmon at 15.75 eV.", "Up to 8 eV, the mean ε₂ of the transitions between bands has a local peak of 9.0 at 5.4 eV. For light polarised along c, the ε₂ of the transitions between bands is already over 1 at 0.3 eV, the lowest energy that is looked at, so no onset is given. A clear window, in which it stays under 1 just above the plasmon, is looked for only where the plasmon lies under 5 eV.", "At 633 nm, by axis, ε is 4.0 + 16i across c and −0.66 + 18i along c. Depending on the polarisation, it reflects 46% across c and 53% along c, a contrast of 7 points.", "The absorption of a small sphere of it in water has no strong, clear peak between 0.5 and 5 eV, but rises to 52 μm² per μm³ by 5 eV. The sphere's plasmon needs ε₁ near −3.5 and a small ε₂.", "From 2.09 eV to 2.83 eV, ε₁ is negative for one polarisation and positive for another, and that is the widest of several such stretches. But to count as hyperbolic it has to be larger in size than ε₂ in both, and no such range is 0.05 eV wide. Within that stretch it comes nearest at 2.36 eV, where ε is 4.0 + 16i across c and −3.0 + 15i along c."]}, "run_times": {"this_property": ["r²SCAN single point with independent-particle optics (18 atoms, 189 k-points, 296 bands, k·p interpolation between the k-points): 1.9 min on 4 vCPUs (Intel Xeon)."]}}